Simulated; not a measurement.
{"formula": "Rb2NiF6", "space_group": "Fm-3m", "property": "Seebeck coefficient against doping and temperature", "of": {"carriers": "electrons"}, "method": {"name": "Boltzmann equation at a constant relaxation time, on r²SCAN+U's bands with spin–orbit coupling", "program": "The DFT code and BoltzTraP2 26.3.1", "known_error": "In our only tests with gaps over 1 eV in r²SCAN, on three oxides and TiCoSb, whose gaps reach 2.2 eV, it fell short of all 14 measured coefficients, typically by a third."}, "notes": ["BoltzTraP2 interpolated the bands from 20 k-points that symmetry leaves distinct, and misses further points near the edges by about 1 meV.", "Each mass is that of one parabolic band with as many electrons and the same conductivity or Seebeck coefficient.", "While one sign of carrier conducts, the coefficient depends on how the relaxation time changes with energy, and not on its length. The second set of values has scattering in proportion to the density of states, which in doped crystals missed measurements by more, nearly always falling short, and sometimes had the wrong sign.", "Doping only moves the Fermi level in the static crystal's bands, which is crude at 10²¹ per cm³. Phonon drag and polarons are left out, and whether the crystal can be so doped or so heated isn't calculated.", "The remaining notes are on the crystal's structure and ground state.", "In a compound of low-spin Fe, Co or Ni without moments, the gap in r²SCAN+U can be too wide as well as too narrow."], "caution": "Some of these results are doubtful; see the notes after them.", "structure": {"cell": {"a": 8.408}, "sites": [["Rb", "8c", 0.25, 0.25, 0.25], ["Ni", "4a", 0, 0, 0], ["F", "24e", 0.2117, 0, 0]], "relaxed_in": "r²SCAN+U (U = 2.4 eV on Ni)", "starting_structure": "a measured one from the Crystallography Open Database"}, "values": {"net_doping_per_cm3": [1e+18, 1e+19, 1e+20, 1e+21], "seebeck_coefficient_microvolt_per_K": {"300 K": [-741, -543, -346, -160], "600 K": [-807, -608, -410, -212], "900 K": [-832, -634, -436, -236]}, "seebeck_coefficient_with_scattering_by_density_of_states_microvolt_per_K": {"300 K": [-674, -476, -280, -105], "600 K": [-764, -566, -368, -173], "900 K": [-802, -604, -405, -207]}, "conductivity_over_relaxation_time_1e18_per_ohm_m_s": {"300 K": [0.0055, 0.055, 0.54, 4.7], "600 K": [0.0032, 0.032, 0.32, 2.9], "900 K": [0.0021, 0.021, 0.21, 1.9]}, "fermi_level_above_the_conduction_band_bottom_eV": {"300 K": [-0.16, -0.1, -0.04, 0.03], "600 K": [-0.39, -0.27, -0.15, -0.03], "900 K": [-0.64, -0.46, -0.28, -0.1]}, "conductivity_mass_in_electron_masses": {"300 K": [5.1, 5.2, 5.2, 6.0], "600 K": [8.8, 8.8, 8.9, 9.7], "900 K": [13, 13, 14, 15]}, "seebeck_mass_in_electron_masses": {"300 K": [6.8, 6.8, 6.8, 6.7], "600 K": [5.7, 5.7, 5.6, 5.3], "900 K": [4.6, 4.6, 4.6, 4.3]}, "highest_power_factor_over_relaxation_time_1e10_W_per_m_K2_s": {"300 K": 12, "600 K": 13, "900 K": 11}, "doping_at_that_power_factor_per_cm3": {"300 K": 8e+20, "600 K": 1e+21, "900 K": 1e+21}, "seebeck_coefficient_at_that_power_factor_microvolt_per_K": {"300 K": -174, "600 K": -212, "900 K": -236}, "gap_of_these_bands_eV": 2.99}, "ground_state": {"method": "r²SCAN+U", "program": "dft", "energy_above_hull_meV_per_atom": 0, "magnetic_order": "none"}, "notes_on_the_results": {"notes": ["The electrons are so heavy that they may hop rather than move in bands, which the calculation assumes.", "The bands have a gap of 2.99 eV, against a gap of 3.01 eV without spin–orbit coupling.", "Within 0.3 eV of their bottom, the conduction bands have minima at X (3 valleys) and at L (one valley, 0.19 eV higher). Valleys with a barrier of under 15 meV between them count as one.", "The highest power factor is sought among the dopings of 10¹⁷ to 10²¹ per cm³ that give the coefficient the carriers' own sign, and leave the Fermi level within 0.5 eV of the gap. At 600 and 900 K it is still rising at one of those limits."]}, "run_times": {"this_property": ["r²SCAN+U+SOC single point with band energies (9 atoms, 4×4×4 k-mesh, bands at 20 k-points): 16 s on 4 vCPUs (Intel Xeon).", "r²SCAN+U+SOC single point with band energies (9 atoms, 4×4×4 k-mesh, bands at 36 k-points): 8 s on 16 vCPUs (Intel Xeon).", "BoltzTraP2, band interpolation and Boltzmann transport (9 atoms, 14 bands, 20 irreducible k-points): 11 s on 4 vCPUs (Intel Xeon).", "BoltzTraP2, band interpolation and search for valleys (9 atoms, 14 bands, 20 irreducible k-points): 4 s on 4 vCPUs (Intel Xeon).", "Together these used 4.2 vCPU-minutes."]}}